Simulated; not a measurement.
{"series": "Wet etching by HOCl, as an oxidant, with 3 further water molecules: Si–H, with SiH₃ or OSiH₃ on the centre", "what_changes": "the number of OSiH₃ groups on the centre", "about": "These values are gathered from the members' own records, and the series may have further members that aren't given here. A pair of members is compared in the methods that have both. The methods disagree on it if two put it in opposite orders, each by more than any stated margin, and it's otherwise too close to tell if one is within that margin. Signs are counted likewise. A percentage is null where the mean size is within the margin. Agreement between methods doesn't show that they're right.", "quantities": [{"quantity": "the free-energy barrier at 25 °C, in kJ/mol, as the largest rise from the separate reactants, their complex or an intermediate", "methods_and_checks": ["Each cluster is a free molecule, whose name gives the bond that breaks after a dash, or as atoms 1 and 2 of its SMILES, and one step's rate isn't a film's etch rate. The functionals' values are def2-TZVPD single points by PySCF 2.15.1, in SMD water unless another continuum is named, on B3LYP-D4's structures, which a learned potential proposed, and with B3LYP-D4's vibrations. Any CCSD(T) is Psi4 1.11's DLPNO, with MP2's correction to the basis limit and ωB97M-V's solvation. The separate reactants are the cluster alone, and the etchant with its waters, each at 1 mol/L but for water, which is pure. Every method's barrier is along the path whose top is the lowest found by ωB97M-V, though it may start from a minimum beside that path, and every method's highest free energy is on that same path, which needn't be the lowest by the other methods. These calculations missed their check against measurements. ωB97M-V's barriers are 13 kJ/mol (17%) off on average for molecules in water, and order 49 of 53 clearly different pairs rightly, but its differences are about as far off as the measured ones are large. Against films' etch rates it's 27 kJ/mol (30%) off for Si, Ge and their compounds, and 44 (54%) too low for metals' oxides. It orders only 24 of 35 clear pairs of films rightly, and wrongly makes nitride faster than silica in dilute HF, and Ge slower than Si in H₂O₂.", "The products' complex is the lowest oxidised form that was found, which may lie further steps beyond the last saddle.", "The search sought only the transfer of the oxidant's O, and not of its Cl, which may be much faster."], "members": [{"member": "Si(SiH₃)₃–H", "note": "Oxidation in one step. Its record lists a doubt.", "ωB97M-V": 142.3, "PBE0-D3(BJ)": 113.5, "r²SCAN-D4": 84.2, "LC-ωPBE-D3(BJ)": 163.5, "CCSD(T)": 137.8, "ωB97M-V in C-PCM": 154.9}, {"member": "Si(OSiH₃)₃–H", "note": "Oxidation in several steps.", "ωB97M-V": 123.8, "PBE0-D3(BJ)": 101.5, "r²SCAN-D4": 68.9, "LC-ωPBE-D3(BJ)": 139.7, "ωB97M-V in C-PCM": 133.4}], "agreement": {"margin": 4.0, "all methods": {"on_each_member's_sign": {"agree": 2, "disagree": 0}, "on_each_pair's_order": {"agree": 1, "disagree": 0}}, "PBE0-D3(BJ) against ωB97M-V": {"on_each_member's_sign": {"agree": 2, "disagree": 0}, "on_each_pair's_order": {"agree": 1, "disagree": 0}, "mean_difference": -25.6, "mean_absolute_difference_as_percent_of_the_mean_size": 19.2, "mean_absolute_difference_in_changes_between_members_as_percent_of_their_mean_size": 35.1}, "r²SCAN-D4 against ωB97M-V": {"on_each_member's_sign": {"agree": 2, "disagree": 0}, "on_each_pair's_order": {"agree": 1, "disagree": 0}, "mean_difference": -56.5, "mean_absolute_difference_as_percent_of_the_mean_size": 42.5, "mean_absolute_difference_in_changes_between_members_as_percent_of_their_mean_size": 17.3}, "LC-ωPBE-D3(BJ) against ωB97M-V": {"on_each_member's_sign": {"agree": 2, "disagree": 0}, "on_each_pair's_order": {"agree": 1, "disagree": 0}, "mean_difference": 18.5, "mean_absolute_difference_as_percent_of_the_mean_size": 13.9, "mean_absolute_difference_in_changes_between_members_as_percent_of_their_mean_size": 28.6}, "ωB97M-V in C-PCM against ωB97M-V": {"on_each_member's_sign": {"agree": 2, "disagree": 0}, "on_each_pair's_order": {"agree": 1, "disagree": 0}, "mean_difference": 11.1, "mean_absolute_difference_as_percent_of_the_mean_size": 8.3, "mean_absolute_difference_in_changes_between_members_as_percent_of_their_mean_size": 16.2}}}, {"quantity": "the path's highest free energy above the separate reactants at 25 °C, in kJ/mol", "methods_and_checks": ["Each cluster is a free molecule, whose name gives the bond that breaks after a dash, or as atoms 1 and 2 of its SMILES, and one step's rate isn't a film's etch rate. The functionals' values are def2-TZVPD single points by PySCF 2.15.1, in SMD water unless another continuum is named, on B3LYP-D4's structures, which a learned potential proposed, and with B3LYP-D4's vibrations. Any CCSD(T) is Psi4 1.11's DLPNO, with MP2's correction to the basis limit and ωB97M-V's solvation. The separate reactants are the cluster alone, and the etchant with its waters, each at 1 mol/L but for water, which is pure. Every method's barrier is along the path whose top is the lowest found by ωB97M-V, though it may start from a minimum beside that path, and every method's highest free energy is on that same path, which needn't be the lowest by the other methods. These calculations missed their check against measurements. ωB97M-V's barriers are 13 kJ/mol (17%) off on average for molecules in water, and order 49 of 53 clearly different pairs rightly, but its differences are about as far off as the measured ones are large. Against films' etch rates it's 27 kJ/mol (30%) off for Si, Ge and their compounds, and 44 (54%) too low for metals' oxides. It orders only 24 of 35 clear pairs of films rightly, and wrongly makes nitride faster than silica in dilute HF, and Ge slower than Si in H₂O₂.", "The products' complex is the lowest oxidised form that was found, which may lie further steps beyond the last saddle.", "The search sought only the transfer of the oxidant's O, and not of its Cl, which may be much faster."], "members": [{"member": "Si(SiH₃)₃–H", "ωB97M-V": 142.3, "PBE0-D3(BJ)": 113.5, "r²SCAN-D4": 84.2, "LC-ωPBE-D3(BJ)": 163.5, "CCSD(T)": 137.8, "ωB97M-V in C-PCM": 154.9}, {"member": "Si(OSiH₃)₃–H", "ωB97M-V": 123.8, "PBE0-D3(BJ)": 101.5, "r²SCAN-D4": 68.9, "LC-ωPBE-D3(BJ)": 139.7, "ωB97M-V in C-PCM": 133.4}], "agreement": {"margin": 4.0, "all methods": {"on_each_member's_sign": {"agree": 2, "disagree": 0}, "on_each_pair's_order": {"agree": 1, "disagree": 0}}, "PBE0-D3(BJ) against ωB97M-V": {"on_each_member's_sign": {"agree": 2, "disagree": 0}, "on_each_pair's_order": {"agree": 1, "disagree": 0}, "mean_difference": -25.6, "mean_absolute_difference_as_percent_of_the_mean_size": 19.2, "mean_absolute_difference_in_changes_between_members_as_percent_of_their_mean_size": 35.1}, "r²SCAN-D4 against ωB97M-V": {"on_each_member's_sign": {"agree": 2, "disagree": 0}, "on_each_pair's_order": {"agree": 1, "disagree": 0}, "mean_difference": -56.5, "mean_absolute_difference_as_percent_of_the_mean_size": 42.5, "mean_absolute_difference_in_changes_between_members_as_percent_of_their_mean_size": 17.3}, "LC-ωPBE-D3(BJ) against ωB97M-V": {"on_each_member's_sign": {"agree": 2, "disagree": 0}, "on_each_pair's_order": {"agree": 1, "disagree": 0}, "mean_difference": 18.5, "mean_absolute_difference_as_percent_of_the_mean_size": 13.9, "mean_absolute_difference_in_changes_between_members_as_percent_of_their_mean_size": 28.6}, "ωB97M-V in C-PCM against ωB97M-V": {"on_each_member's_sign": {"agree": 2, "disagree": 0}, "on_each_pair's_order": {"agree": 1, "disagree": 0}, "mean_difference": 11.1, "mean_absolute_difference_as_percent_of_the_mean_size": 8.3, "mean_absolute_difference_in_changes_between_members_as_percent_of_their_mean_size": 16.2}}}, {"quantity": "the free energy of the whole reaction with the neutral reagent, between separate molecules with no explicit water at 25 °C, in kJ/mol", "methods_and_checks": ["Each cluster is a free molecule, whose name gives the bond that breaks after a dash, or as atoms 1 and 2 of its SMILES, and one step's rate isn't a film's etch rate. The functionals' values are def2-TZVPD single points by PySCF 2.15.1, in SMD water unless another continuum is named, on B3LYP-D4's structures, which a learned potential proposed, and with B3LYP-D4's vibrations. Any CCSD(T) is Psi4 1.11's DLPNO, with MP2's correction to the basis limit and ωB97M-V's solvation. The separate reactants are the cluster alone, and the etchant with its waters, each at 1 mol/L but for water, which is pure.", "Against eight measured equilibria, ωB97M-V's net reactions are 28 kJ/mol (109%) too favourable for the four in which HF replaces a borate's OH, and 6 (47%) off on average for the rest."], "members": [{"member": "Si(SiH₃)₃–H", "ωB97M-V": -306.9, "PBE0-D3(BJ)": -302.2, "r²SCAN-D4": -306.1, "LC-ωPBE-D3(BJ)": -311.6, "CCSD(T)": -311.2, "ωB97M-V in C-PCM": -307.2}, {"member": "Si(OSiH₃)₃–H", "ωB97M-V": -357.9, "PBE0-D3(BJ)": -353.1, "r²SCAN-D4": -359.6, "LC-ωPBE-D3(BJ)": -362.8, "CCSD(T)": -364.1, "ωB97M-V in C-PCM": -358.8}], "agreement": {"margin": 4.0, "all methods": {"on_each_member's_sign": {"agree": 2, "disagree": 0}, "on_each_pair's_order": {"agree": 1, "disagree": 0}}, "PBE0-D3(BJ) against ωB97M-V": {"on_each_member's_sign": {"agree": 2, "disagree": 0}, "on_each_pair's_order": {"agree": 1, "disagree": 0}, "mean_difference": 4.75, "mean_absolute_difference_as_percent_of_the_mean_size": 1.4, "mean_absolute_difference_in_changes_between_members_as_percent_of_their_mean_size": 0.2}, "r²SCAN-D4 against ωB97M-V": {"on_each_member's_sign": {"agree": 2, "disagree": 0}, "on_each_pair's_order": {"agree": 1, "disagree": 0}, "mean_difference": -0.45, "mean_absolute_difference_as_percent_of_the_mean_size": 0.4, "mean_absolute_difference_in_changes_between_members_as_percent_of_their_mean_size": 4.9}, "LC-ωPBE-D3(BJ) against ωB97M-V": {"on_each_member's_sign": {"agree": 2, "disagree": 0}, "on_each_pair's_order": {"agree": 1, "disagree": 0}, "mean_difference": -4.8, "mean_absolute_difference_as_percent_of_the_mean_size": 1.4, "mean_absolute_difference_in_changes_between_members_as_percent_of_their_mean_size": 0.4}, "CCSD(T) against ωB97M-V": {"on_each_member's_sign": {"agree": 2, "disagree": 0}, "on_each_pair's_order": {"agree": 1, "disagree": 0}, "mean_difference": -5.25, "mean_absolute_difference_as_percent_of_the_mean_size": 1.6, "mean_absolute_difference_in_changes_between_members_as_percent_of_their_mean_size": 3.7}, "ωB97M-V in C-PCM against ωB97M-V": {"on_each_member's_sign": {"agree": 2, "disagree": 0}, "on_each_pair's_order": {"agree": 1, "disagree": 0}, "mean_difference": -0.6, "mean_absolute_difference_as_percent_of_the_mean_size": 0.2, "mean_absolute_difference_in_changes_between_members_as_percent_of_their_mean_size": 1.2}}}]}